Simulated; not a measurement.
{"formula": "AgHg2GaF8", "space_group": "C2/m", "property": "orbital make-up of the electronic states", "method": {"name": "r²SCAN, with Löwdin's projections of the states", "program": "our DFT code", "known_error": "In our tests on 61 crystals, our DFT code and VASP agreed within 0.05 eV on a centre and 1 point on a share nine times in ten, but another choice of orbitals often changes a share by 10 to 60% of itself, and typically moves a centre by 0.1 eV, or by 0.3 for an early metal's d and 0.7 for a metal's p."}, "notes": ["Our DFT code projects the states on free atoms' orbitals, made orthogonal by Löwdin's method, and our own script averages over energy, so counts and shares are approximate.", "A shell's centre is the mean energy of the middle 80% of its filled states, over all its element's atoms, and its marks are the means around their 10% and 90% points. Its count includes its share of the bonds, so a formally empty shell has one too.", "What a shell has below the lowest energy that is counted, as in the 2s bands of N, O and F, is left out, so its count can be short.", "Energies are from the valence-band top, and states are counted down to −12 eV, or −17 for Hg 5d and Ga 4s. A shell may have gaps between its marks, so its centre is a mean and needn't be a level. Weight in a distant band can pull a mark far out, and the centre too.", "The shares of the highest filled and the lowest empty state are means over any states that are degenerate with them. Those within 0.3 eV can differ, since a flatter band nearby can outweigh that state.", "These states are calculated without spin–orbit coupling, which would split Hg 5d.", "The remaining notes are on the crystal's structure and ground state.", "r²SCAN puts Cu's and Ag's filled d levels too high, so such a compound's gap is typically 1 to 2 eV too narrow, and can close."], "caution": "Some of these results are doubtful; see the notes after them.", "structure": {"cell": {"a": 7.073, "b": 7.04, "c": 7.135, "beta": 94.97}, "sites": [["Ag", "2a", 0, 0, 0], ["Hg", "4i", 0.4519, 0, 0.745], ["Ga", "2c", 0, 0, 0.5], ["F", "4i", 0.2713, 0, 0.4784], ["F", "4i", 0.3169, 0, 0.0254], ["F", "8j", 0.0365, 0.1823, 0.6925]], "relaxed_in": "r²SCAN", "starting_structure": "a calculated one from the Alexandria database"}, "values": {"filled_shells": {"Ag 4d": {"electrons_per_atom": 9.9, "centre_eV": -1.07, "lower_mark_eV": -2.7, "upper_mark_eV": -0.3}, "Hg 5d": {"electrons_per_atom": 9.9, "centre_eV": -5.52, "lower_mark_eV": -7.0, "upper_mark_eV": -3.0}, "Ga 4s": {"electrons_per_atom": 0.4, "centre_eV": -7.71, "lower_mark_eV": -8.1, "upper_mark_eV": -5.2}, "Ga 4p": {"electrons_per_atom": 0.5, "centre_eV": -5.53, "lower_mark_eV": -7.0, "upper_mark_eV": -3.8}, "F 2p": {"electrons_per_atom": 5.6, "centre_eV": -4.33, "lower_mark_eV": -6.7, "upper_mark_eV": -2.8}}, "shares_within_0.3_eV_of_the_valence_band_top_percent": {"Ag 4d": 75, "F 2p": 19, "Hg 5d": 1, "the rest": 5}, "shares_within_0.3_eV_of_the_conduction_band_bottom_percent": {"F 2p": 11, "Ga 4s": 6, "Hg 5d": 2, "Ag 4d": 2, "Ga 4p": 1, "the rest": 78}, "shares_of_the_highest_filled_state_percent": {"Ag 4d": 73, "F 2p": 23, "Hg 5d": 1, "the rest": 3}, "shares_of_the_lowest_empty_state_percent": {"F 2p": 10, "Ga 4s": 6, "Ag 4d": 3, "Hg 5d": 3, "the rest": 78}}, "ground_state": {"method": "r²SCAN", "program": "our DFT code", "energy_above_hull_meV_per_atom": 44, "magnetic_order": "none"}, "notes_on_the_results": {"notes": ["The rest of the states lies in shells that aren't named, such as most elements' outer s, or in no orbital, as between the atoms. At the conduction-band bottom it is so large that the named shells are a poor description. Most metals' empty p shells aren't projected on, so their neighbours' counts and shares take in part of that weight."]}, "run_times": {"this_property": ["Our DFT code, r²SCAN single point with density of states (12 atoms, 144 k-points, 968-point k-mesh for the density of states): 35 s on 16 vCPUs (Intel Xeon)."]}}